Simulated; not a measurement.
{"formula": "CaMn5I12", "space_group": "C2/m", "property": "electric field gradients and quadrupole couplings", "method": {"name": "r²SCAN+U+rVV10 (U = 1.7 eV on Mn)", "program": "dft", "known_error": "In our tests on 74 crystals, none a known magnet or with a U, 83 quadrupole couplings lay typically 10% from the measured ones, but small ones can be far off, and in four salts with nearly degenerate d orbitals Fe's Mössbauer splittings were mostly 1.6 to 3 times too large."}, "notes": ["The gradients are for atoms at rest. Vzz is the tensor's principal value of largest size. A coupling is the size of eQVzz/h, for the isotope's tabulated quadrupole moment Q (Stone, IAEA, INDC(NDS)-0833, 2021). A site's number counts its element's sites in the structure's order.", "Spin–orbit coupling is left out, which can move the gradients at and beside I. In our tests it moved some heavy elements' by next to nothing, and Bi's in Bi₂Se₃ by over half.", "The gradients are those of the magnetic state, whose order, uneven filling of the orbitals or slight distortion can give a site a gradient or an asymmetry that the structure's symmetry forbids. Where it makes a site's atoms differ, the largest is given. An NQR line leaves out the hyperfine field of that order, which would split it.", "The remaining notes are on the crystal's structure and ground state.", "In our tests on five chlorides and bromides, the gap in r²SCAN with a U was up to 1.5 eV too narrow.", "With spin–orbit coupling a gap in r²SCAN+U+rVV10 is usually too narrow, so it needn't be nearer the real one than the gap without.", "r²SCAN+U+rVV10 can choose the wrong magnetic order, or give one to a crystal that really has none."], "caution": "The crystal's structure or ground state is in some doubt; see the notes after the results.", "structure": {"cell": {"a": 7.268, "b": 12.59, "c": 13.977, "beta": 99.97}, "sites": [["Ca", "2a", 0, 0, 0], ["Mn", "2d", 0, 0.5, 0.5], ["Mn", "4g", 0, 0.3333, 0], ["Mn", "4h", 0, 0.1664, 0.5], ["I", "4i", 0.1263, 0, 0.3795], ["I", "4i", 0.3101, 0, 0.8747], ["I", "8j", 0.127, 0.3334, 0.3806], ["I", "8j", 0.2176, 0.1759, 0.1253]], "relaxed_in": "r²SCAN+U+rVV10 (U = 1.7 eV on Mn)", "starting_structure": "a calculated one from the Alexandria database"}, "values": {"sites": {"Ca": {"Vzz_1e21_V_per_m2": 0.135, "asymmetry": 0.01, "isotope": "43Ca", "quadrupole_coupling_size_MHz": 0.133, "highest_NQR_line_MHz": 0.029}, "Mn1": {"Vzz_1e21_V_per_m2": 0.22, "asymmetry": 0.59, "isotope": "55Mn", "quadrupole_coupling_size_MHz": 1.78, "highest_NQR_line_MHz": 0.503}, "Mn2": {"Vzz_1e21_V_per_m2": -0.32, "asymmetry": 0.0, "isotope": "55Mn", "quadrupole_coupling_size_MHz": 2.58, "highest_NQR_line_MHz": 0.773}, "Mn3": {"Vzz_1e21_V_per_m2": 0.175, "asymmetry": 0.66, "isotope": "55Mn", "quadrupole_coupling_size_MHz": 1.39, "highest_NQR_line_MHz": 0.39}, "I1": {"Vzz_1e21_V_per_m2": -5.9, "asymmetry": 0.0, "Vzz_axis": "at 54° to its shortest bond (to Mn)", "isotope": "127I", "quadrupole_coupling_size_MHz": 98.2, "highest_NQR_line_MHz": 29.5}, "I2": {"Vzz_1e21_V_per_m2": -9.35, "asymmetry": 0.53, "Vzz_axis": "towards a neighbouring Ca", "isotope": "127I", "quadrupole_coupling_size_MHz": 156, "highest_NQR_line_MHz": 44.5}, "I3": {"Vzz_1e21_V_per_m2": -6.7, "asymmetry": 0.0, "Vzz_axis": "at 56° to its shortest bond (to Mn)", "isotope": "127I", "quadrupole_coupling_size_MHz": 111, "highest_NQR_line_MHz": 33.4}, "I4": {"Vzz_1e21_V_per_m2": -9.35, "asymmetry": 0.52, "Vzz_axis": "towards a neighbouring Ca", "isotope": "127I", "quadrupole_coupling_size_MHz": 156, "highest_NQR_line_MHz": 44.5}}}, "ground_state": {"method": "r²SCAN+U+rVV10", "program": "dft", "energy_above_hull_meV_per_atom": 7, "magnetic_order": "ferrimagnetic", "kind_of_order_is_decided_in_this_method": false}, "notes_on_the_results": {"notes": ["By Löwdin's projections, I2's p orbital along the axis of Vzz holds 1.84 electrons, and the two across it 1.82 each on average; I3's p orbital along the axis of Vzz holds 1.87 electrons, and the two across it 1.83 each on average; I4's p orbital along the axis of Vzz holds 1.84 electrons, and the two across it 1.82 each on average. These counts move charge from anions to cations, so they compare only between sites with like neighbours, and to about 0.03 electron. In our tests an imbalance of under 0.2 electron followed the gradient poorly.", "The remaining notes are on the crystal's structure and ground state.", "The magnetic order is undecided, since the lowest states are too close to rank with confidence.", "The ground state's band edges weren't searched for again with spin–orbit coupling, so its gap with that may be too wide."]}, "run_times": {"this_property": ["r²SCAN+U+rVV10 single point with electric field gradients (18 atoms, 80 k-points, spin-polarised): 2.5 min on 16 vCPUs (Intel Xeon).", "r²SCAN+U+rVV10 single point (18 atoms, 80 k-points, spin-polarised): 2.4 min on 16 vCPUs (Intel Xeon).", "Together these used 79 vCPU-minutes."]}}